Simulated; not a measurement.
{"formula": "LaOCl", "space_group": "P4/nmm", "property": "relaxed structure and ground state", "method": {"name": "SCAN", "program": "VASP 6.6.1", "in_general": "The crystal is relaxed with density functional theory in VASP, a plane-wave PAW code, using SCAN, a meta-GGA functional, with spin. DFT starts from a learned potential's guess (PET-MAD or PET-OMat) where that lies near the starting structure, and from the starting structure too where the guess goes far. A few collinear magnetic orders are tried wherever a moment survives, and the relaxation keeps the starting symmetry unless such an order lowers it. All this is at 0 K, for perfectly ordered crystals, without zero-point energy, spin–orbit coupling, a Hubbard U or long-range dispersion forces. VASP gives the energies, forces and stresses, and our own optimiser moves the atoms and the cell, with the stress corrected for the finite cutoff."}, "values": {"volume_Å3_per_atom": 19.44, "density_g_per_cm3": 5.42, "formation_energy_eV_per_atom": -3.555, "band_gap_eV": 4.62, "least_direct_gap_eV": 4.62, "magnetic_order": "none"}, "structure": {"origin_choice": 2, "cell": {"a": 4.102, "c": 6.929}, "sites": [["La", "2c", 0.25, 0.25, 0.1744], ["O", "2a", 0.75, 0.25, 0], ["Cl", "2c", 0.25, 0.25, 0.6304]], "relaxed_in": "SCAN", "starting_structure": "a measured one from the Crystallography Open Database", "before_relaxation": {"space_group": "P4/nmm", "origin_choice": 2, "cell": {"a": 4.12, "c": 6.883}, "sites": [["La", "2c", 0.25, 0.25, 0.1756], ["O", "2a", 0.75, 0.25, 0], ["Cl", "2c", 0.25, 0.25, 0.6299]]}}, "measured": ["Measured at 293 K: a = 4.120 Å and c = 6.883 Å (Maslen et al., Acta Crystallographica B, 1996; COD 2101549). The relaxed volume is 0.2% smaller. In the measured cell, the relaxed fractional coordinates put every atom within 0.01 Å of its measured place."], "notes_on_the_results": {"notes": ["Relaxed LaOCl: space group P4/nmm, 6 atoms in the primitive cell, 19.44 Å³ per atom, 5.42 g/cm³", "Neighbours: La has 4 O at 2.38 Å and 5 Cl (1 at 3.16 and 4 at 3.20 Å) [1 more Cl at 3.77 Å]. O has 4 La at 2.38 Å. Cl has 5 La (1 at 3.16 and 4 at 3.20 Å). The shortest La–La distance is 3.78 Å.", "Formation energy: −3.555 eV per atom, from double hcp La (space group P6_3/mmc), O₂ molecules and Cl₂ molecules.", "Magnetism: no moments survive from a start with parallel spins.", "Band gap (SCAN): 4.62 eV, direct, at Γ."]}, "run_times": {"this_calculation": ["VASP, SCAN single point, 2 runs (6 atoms): 88 s (150 k-points) and 1.9 min (75 k-points, spin-polarised, light settings) on 4 vCPUs (AMD EPYC).", "The learned potential PET-OMat, finite-difference Hessian to precondition DFT's relaxation, 2 runs (6 atoms): 9 to 11 s each on 4 vCPUs (AMD EPYC).", "VASP, SCAN relaxation, 2 runs (6 atoms, 3 steps): 2.2 min (75 k-points) and 3.3 min (150 k-points) on 4 vCPUs (AMD EPYC).", "VASP, SCAN single point with band energies (6 atoms, 72 k-points, bands at 73 k-points): 3.4 min on 4 vCPUs (AMD EPYC).", "Together these used 50 vCPU-minutes."]}}